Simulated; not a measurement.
{"formula": "Pu6P5Cl", "space_group": "C2/m", "property": "electric field gradients and quadrupole couplings", "method": {"name": "r²SCAN", "program": "dft", "known_error": "In our tests on 74 crystals, none a known magnet or with a U, 83 quadrupole couplings lay typically 10% from the measured ones, but small ones can be far off, and in four salts with nearly degenerate d orbitals Fe's Mössbauer splittings were mostly 1.6 to 3 times too large."}, "notes": ["The gradients are for atoms at rest. Vzz is the tensor's principal value of largest size. A coupling is the size of eQVzz/h, for the isotope's tabulated quadrupole moment Q (Stone, IAEA, INDC(NDS)-0833, 2021). A site's number counts its element's sites in the structure's order.", "Spin–orbit coupling is left out, which can move the gradients at and beside Pu. In our tests it moved some heavy elements' by next to nothing, and Bi's in Bi₂Se₃ by over half.", "The remaining notes are on the crystal's structure and ground state.", "A partly filled 5f shell has several states in r²SCAN, and a calculation can end in one that is up to 0.1 eV per atom above the lowest, with another gap and another ranking of the magnetic orders. In our tests, r²SCAN's volumes for metals with moments on plutonium ran from 6% too small to 10% too large.", "The ground state's moments on plutonium are the spins alone, without the orbital moments that spin–orbit coupling brings. The real moments on plutonium, and their order, may be quite different, and in many such metals they vanish.", "DFT can miss strong correlation in the 5f bands of plutonium, so the real states at the Fermi level may be quite different.", "r²SCAN can give a metal moments that are too large, or that the real one lacks, and can choose the wrong order."], "caution": "Some of these results are doubtful; see the notes after them.", "values": {"sites": {"Pu1": {"Vzz_1e21_V_per_m2": null}, "Pu2": {"Vzz_1e21_V_per_m2": null}, "P1": {"Vzz_1e21_V_per_m2": -1.48, "asymmetry": 0.09}, "P2": {"Vzz_1e21_V_per_m2": 1.02, "asymmetry": 0.02}, "P3": {"Vzz_1e21_V_per_m2": -0.75, "asymmetry": 0.25}, "Cl": {"Vzz_1e21_V_per_m2": 0.21, "asymmetry": 0.83, "Vzz_axis": "at 63° to its shortest bond (to Pu)", "isotope": "35Cl", "quadrupole_coupling_size_MHz": 0.409, "highest_NQR_line_MHz": 0.227}}}, "structure": {"cell": {"a": 7.003, "b": 12.122, "c": 7.075, "beta": 109.36}, "sites": [["Pu", "4i", 0.2447, 0, 0.7568], ["Pu", "8j", 0.2448, 0.1701, 0.2449], ["P", "2a", 0, 0, 0], ["P", "4g", 0, 0.335, 0], ["P", "4h", 0, 0.1661, 0.5], ["Cl", "2d", 0, 0.5, 0.5]], "relaxed_in": "r²SCAN", "starting_structure": "a calculated one from the Alexandria database"}, "ground_state": {"method": "r²SCAN", "program": "dft", "energy_above_hull_meV_per_atom": 0, "magnetic_order": "antiferromagnetic", "kind_of_order_is_decided_in_this_method": false}, "notes_on_the_results": {"notes": ["In 10²¹ V/m², Vzz comes out as +19.5 (asymmetry 0.86) at Pu1 and −23.9 (asymmetry 0.56) at Pu2. That isn't given as a value, since the f shell may be partly filled, and this calculation can't be relied on for which of its orbitals are filled.", "By Löwdin's projections, Cl's p orbital along the axis of Vzz holds 1.72 electrons, and the two across it 1.72 each on average. These counts move charge from anions to cations, so they compare only between sites with like neighbours, and to about 0.03 electron. In our tests an imbalance of under 0.2 electron followed the gradient poorly.", "At P1, P2 and P3, a coarser mesh of k-points may change the gradient by up to a quarter, or by 0.04 × 10²¹ V/m² where it is small.", "The gradients are those of the magnetic state, whose order, uneven filling of the orbitals or slight distortion can give a site a gradient or an asymmetry that the structure's symmetry forbids. Where it makes a site's atoms differ, the largest is given. Vzz runs from +17.7 to +19.5 at Pu1, from −23.9 to −20.1 at Pu2 and from +0.62 to +1.02 at P2. An NQR line leaves out the hyperfine field of that order, which would split it.", "Where the asymmetry is near 1, Vzz's sign and axis say little.", "The remaining notes are on the crystal's structure and ground state.", "The magnetic order is undecided, since the lowest states are too close to rank with confidence.", "Spin–orbit coupling takes the ground state's density of states at the Fermi level from 0.86 to 1.05 per eV per atom. So large a change may come from a sharp peak, and is then unreliable."]}, "run_times": {"this_property": ["r²SCAN single point with electric field gradients, with its SCF unconverged, 2 runs (24 atoms, spin-polarised): 3.6 min (144 k-points) and 8.1 min (384 k-points) on 16 vCPUs (AMD EPYC).", "r²SCAN single point with electric field gradients, 2 runs (24 atoms, spin-polarised): 10 min (144 k-points) and 40 min (384 k-points) on 32 vCPUs.", "r²SCAN single point, with its SCF unconverged (24 atoms, 144 k-points, spin-polarised): 8.0 min on 16 vCPUs (Intel Xeon).", "r²SCAN single point (24 atoms, 144 k-points, spin-polarised): 14 min on 32 vCPUs (Intel Xeon).", "Together these used 40 vCPU-hours."]}}